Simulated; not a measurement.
{"formula": "Y3PdSn3", "space_group": "C2/m", "property": "Mössbauer parameters", "of": {"nucleus": "119Sn"}, "method": {"name": "r²SCAN", "program": "dft", "known_error": "In our tests its isomer shifts missed 27 measured ones by 0.12 mm/s on average, and its splittings were typically a quarter off, and too large for tin(II)."}, "notes": ["The parameters are for atoms at rest. Velocities are for the γ ray of 23.87 keV. The splitting has the sign of eQVzz, for the excited level's tabulated quadrupole moment Q of −132 mb (Stone, IAEA, INDC(NDS)-0833, 2021). A site's number counts its element's sites in the structure's order.", "The isomer shift is against CaSnO₃ or SnO₂, from the density at the nucleus by a straight line that is fitted to the measured shifts of 27 sites. How well it ranks similar crystals hasn't been tested.", "Spin–orbit coupling is left out, which can move the gradients at and beside Sn. In our tests it moved some heavy elements' by next to nothing, and Bi's in Bi₂Se₃ by over half."], "structure": {"cell": {"a": 11.188, "b": 4.524, "c": 14.813, "beta": 109.14}, "sites": [["Y", "4i", 0.0314, 0, 0.3824], ["Y", "4i", 0.0957, 0, 0.9212], ["Y", "4i", 0.2377, 0, 0.2303], ["Pd", "4i", 0.2608, 0, 0.6092], ["Sn", "4i", 0.3609, 0, 0.4552], ["Sn", "4i", 0.3687, 0, 0.9237], ["Sn", "4i", 0.4756, 0, 0.7647]], "relaxed_in": "r²SCAN", "starting_structure": "a calculated one from the Alexandria database"}, "values": {"sites": {"Sn1": {"isomer_shift_mm_per_s": 1.72, "quadrupole_splitting_mm_per_s": -1.32, "Vzz_1e21_V_per_m2": 15.7, "asymmetry": 0.31, "Vzz_axis": "along a"}, "Sn2": {"isomer_shift_mm_per_s": 1.89, "quadrupole_splitting_mm_per_s": 1.03, "Vzz_1e21_V_per_m2": -12.1, "asymmetry": 0.42, "Vzz_axis": "along b"}, "Sn3": {"isomer_shift_mm_per_s": 1.79, "quadrupole_splitting_mm_per_s": -1.18, "Vzz_1e21_V_per_m2": 13.9, "asymmetry": 0.36, "Vzz_axis": "towards a neighbouring Sn"}}, "mean_isomer_shift_mm_per_s": 1.8}, "ground_state": {"method": "r²SCAN", "program": "dft", "energy_above_hull_meV_per_atom": 11, "magnetic_order": "none"}, "notes_on_the_results": {"notes": ["By Löwdin's projections, Sn1's valence shell holds 1.35 s and 3.06 p electrons, of which the p orbital along the axis of Vzz holds 0.88 electrons, and the two across it 1.09 each on average; Sn2's valence shell holds 1.35 s and 3.09 p electrons, of which the p orbital along the axis of Vzz holds 1.15 electrons, and the two across it 0.97 each on average; Sn3's valence shell holds 1.34 s and 3.17 p electrons, of which the p orbital along the axis of Vzz holds 0.91 electrons, and the two across it 1.13 each on average. These counts move charge from anions to cations, so they compare only between sites with like neighbours, and to about 0.03 electron. In our tests such counts followed large changes of a gradient, but not always those of about 10%. In a few test crystals an s electron was worth about +3.6 mm/s of shift, and a p electron −0.4."]}, "run_times": {"this_property": ["r²SCAN single point with electric field gradients, 2 runs (14 atoms): 20 s (288 k-points) and 35 s (576 k-points) on 16 vCPUs (AMD EPYC).", "r²SCAN single point (14 atoms, 288 k-points): 27 s on 16 vCPUs (AMD EPYC).", "Together these used 22 vCPU-minutes."]}}